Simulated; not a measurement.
{"material": "amorphous Zr₀.₉Ti₀.₁O₁.₂₂N₀.₅₂ on GaN", "family": "amorphous insulators on GaN and silicon carbide", "design": {"channel": "GaN", "host": "Zr", "guest": "Ti", "share": 0.1, "nitrogen": 0.3}, "what": "one cell of amorphous Zr₀.₉Ti₀.₁O₁.₂₂N₀.₅₂", "formula": "Ti4Zr34N20O46", "method": "Quenched from the melt with the learned potential PET-MAD, which also gave the vibrations, and relaxed with its cell in r²SCAN (our DFT code). The gap with vibrations is from one snapshot, so its difference from the gap at rest is noisy. A gap is at Γ. It passes over one filled level for every 20 anions, and up to as many empty ones that are spread over fewer than ten atoms. The optical permittivity is from r²SCAN in VASP.", "check_against_measurements": {"summary": "Barriers for holes were compared with 18 photoemission values from three groups, mostly of simple oxides on GaN. A change of insulator within one group's values was 0.63 eV off, against 1.03 eV for predicting no change, but among the metal oxides alone it was hardly better than predicting no change. Barriers for electrons failed the same check (1.6 eV off, no better than no change), and oxynitrides, the interface's own dipole and the other properties are unchecked.", "properties": {"barrier for holes": {"bar": "missed, with an error in a change of 0.63 eV, where 0.5 was allowed and predicting no change gives 1.03", "least_change_taken_as_resolved": "0.65 eV"}}, "failed": {"barrier for electrons": "an error in a change of 1.63 eV, against a bar of 0.50 and 1.60 for predicting no change"}}, "known_limit": "Against 12 measured cases on GaN and SiC, ten of this method's conduction edges were within about 0.8 eV, as often high as low. MgO's was about 3 eV too low, and that of an oxide of Al and Ti 1.5 eV too high. So a change in the barrier for electrons between insulators was no better than predicting none.", "caveats": ["By our own rule, a cell is partly crystallised if its cations' strongest Bragg peak is over half a perfect crystal's. Glassy ones have 0.15 to 0.4 of it, and some lie between.", "The hybrid's gaps of these glasses can miss those of real films by about 2 eV either way. Silica's is 9.9 eV against a measured 8.9 (Afanas'ev and Stesmans, 2000), and MgO's barriers on GaN are 2.3 eV for holes and 0.1 for electrons, against a measured 1.2 and 2.8 (Supardan and colleagues, 2019)."], "quench_ps": 13.8, "partly_crystallised": false, "density_g_cm3": 5.183, "optical_permittivity_zz": 5.59, "gap_ev": {"r2scan": 2.933, "hse06": 3.758, "dielectric_dependent_pbe0": 3.95, "dielectric_dependent_pbe0_with_vibrations": 3.625}, "cations": {"Ti": {"anions_around": 5.5, "median_bond_angstrom": 1.954}, "Zr": {"anions_around": 6.059, "median_bond_angstrom": 2.15}}, "largest_force_left_ev_angstrom": 0.05, "structure_from_learned_potential": {"lattice_angstrom": [[11.16, 0.0, 0.0], [0.0, 11.16, 0.0], [0.0, 0.0, 11.16]], "sites_fractional": [["N", 0.3095, 0.7403, 0.8057], ["Zr", 0.4992, 0.3526, 0.3557], ["Zr", 0.8229, 0.9675, 0.5696], ["O", 0.7003, 0.1127, 0.5537], ["Zr", 0.7849, 0.2829, 0.2735], ["O", 0.8669, 0.1451, 0.9918], ["O", 0.0063, 0.8156, 0.3888], ["Zr", 0.954, 0.9741, 0.2665], ["O", 0.3445, 0.5702, 0.9927], ["O", 0.0817, 0.7972, 0.6245], ["Zr", 0.2179, 0.4145, 0.5845], ["O", 0.2544, 0.0368, 0.7875], ["N", 0.1537, 0.5472, 0.4577], ["O", 0.6993, 0.9122, 0.4401], ["Zr", 0.037, 0.6944, 0.2621], ["Zr", 0.5854, 0.0574, 0.4009], ["O", 0.894, 0.6589, 0.124], ["O", 0.0722, 0.0938, 0.2077], ["Zr", 0.1284, 0.9242, 0.4899], ["O", 0.4891, 0.9371, 0.6815], ["O", 0.5853, 0.6247, 0.0419], ["Zr", 0.455, 0.1342, 0.1033], ["N", 0.0692, 0.3033, 0.6568], ["O", 0.9584, 0.073, 0.6658], ["N", 0.8025, 0.2868, 0.7819], ["O", 0.4523, 0.7048, 0.2912], ["O", 0.2527, 0.3775, 0.896], ["O", 0.3876, 0.827, 0.0655], ["O", 0.5992, 0.8378, 0.9199], ["O", 0.939, 0.343, 0.1712], ["Zr", 0.7257, 0.7697, 0.7624], ["Zr", 0.9817, 0.7727, 0.9807], ["Zr", 0.7145, 0.7579, 0.0543], ["O", 0.2211, 0.9499, 0.3425], ["O", 0.3389, 0.0363, 0.1852], ["N", 0.4057, 0.2631, 0.2184], ["O", 0.5969, 0.0467, 0.2018], ["Zr", 0.0129, 0.6363, 0.5583], ["N", 0.157, 0.2941, 0.4052], ["Zr", 0.5893, 0.0157, 0.8143], ["O", 0.4775, 0.9105, 0.366], ["O", 0.7007, 0.7608, 0.2356], ["N", 0.9273, 0.5846, 0.3858], ["N", 0.7575, 0.9672, 0.7653], ["O", 0.8012, 0.9266, 0.0707], ["Zr", 0.6015, 0.7641, 0.3752], ["Ti", 0.725, 0.0694, 0.0956], ["O", 0.8698, 0.5201, 0.6193], ["Zr", 0.6295, 0.4533, 0.0967], ["Zr", 0.2712, 0.1422, 0.3483], ["Zr", 0.3273, 0.5939, 0.3787], ["O", 0.2218, 0.7207, 0.2799], ["Zr", 0.0299, 0.1939, 0.5142], ["Zr", 0.9231, 0.0459, 0.8343], ["N", 0.1912, 0.0951, 0.5248], ["Zr", 0.9646, 0.4125, 0.7399], ["O", 0.0814, 0.152, 0.9114], ["O", 0.7022, 0.2684, 0.0892], ["Zr", 0.4365, 0.3363, 0.8187], ["Zr", 0.5165, 0.5297, 0.6054], ["N", 0.8201, 0.7202, 0.905], ["N", 0.4262, 0.1464, 0.4568], ["N", 0.1053, 0.5373, 0.6968], ["N", 0.0332, 0.9063, 0.867], ["Zr", 0.3478, 0.8532, 0.2409], ["Zr", 0.7815, 0.4985, 0.4509], ["O", 0.1756, 0.3113, 0.1161], ["O", 0.8316, 0.7881, 0.6161], ["Ti", 0.226, 0.1907, 0.8472], ["O", 0.5773, 0.4181, 0.7451], ["O", 0.2844, 0.8975, 0.6034], ["Zr", 0.1815, 0.8688, 0.763], ["Zr", 0.0415, 0.4225, 0.3408], ["Zr", 0.3277, 0.4028, 0.093], ["Ti", 0.8106, 0.3028, 0.9438], ["Zr", 0.2218, 0.5609, 0.8454], ["Zr", 0.9675, 0.507, 0.0554], ["N", 0.0734, 0.6156, 0.9489], ["N", 0.6718, 0.4415, 0.2748], ["N", 0.9583, 0.0271, 0.443], ["O", 0.6309, 0.3897, 0.5258], ["Zr", 0.0396, 0.2118, 0.0816], ["O", 0.4063, 0.6833, 0.5319], ["N", 0.5278, 0.1792, 0.7436], ["Zr", 0.6655, 0.2643, 0.6576], ["N", 0.3941, 0.4454, 0.4812], ["N", 0.5501, 0.6891, 0.7294], ["O", 0.8257, 0.1031, 0.2322], ["O", 0.0278, 0.8439, 0.1512], ["Ti", 0.4221, 0.7775, 0.6691], ["O", 0.3543, 0.1824, 0.9497], ["O", 0.9724, 0.3634, 0.9308], ["O", 0.6002, 0.0868, 0.98], ["O", 0.6335, 0.2217, 0.3487], ["Zr", 0.3554, 0.0808, 0.6199], ["O", 0.089, 0.5263, 0.1934], ["O", 0.3042, 0.2489, 0.7032], ["Zr", 0.4461, 0.716, 0.9467], ["O", 0.6427, 0.6216, 0.4854], ["O", 0.3557, 0.4837, 0.7155], ["O", 0.7816, 0.4654, 0.0014], ["O", 0.4901, 0.3715, 0.0008], ["O", 0.3921, 0.4881, 0.24], ["N", 0.8898, 0.3313, 0.4196]]}, "structure_after_r2scan": {"lattice_angstrom": [[11.09, 0.079, -0.289], [0.079, 11.293, 0.077], [-0.289, 0.077, 11.032]], "sites_fractional": [["N", 0.3098, 0.7459, 0.8068], ["Zr", 0.5062, 0.3612, 0.3473], ["Zr", 0.8245, 0.9659, 0.5701], ["O", 0.6994, 0.1077, 0.5539], ["Zr", 0.7842, 0.2815, 0.2775], ["O", 0.8683, 0.1372, 0.9972], ["O", 0.0043, 0.812, 0.3876], ["Zr", 0.9429, 0.9648, 0.2611], ["O", 0.3359, 0.5797, 0.9958], ["O", 0.085, 0.7976, 0.6285], ["Zr", 0.2318, 0.418, 0.5716], ["O", 0.2468, 0.0561, 0.7767], ["N", 0.154, 0.5598, 0.4456], ["O", 0.7026, 0.9153, 0.432], ["Zr", 0.0394, 0.6875, 0.2658], ["Zr", 0.5825, 0.0591, 0.3969], ["O", 0.8968, 0.6536, 0.1225], ["O", 0.0609, 0.0876, 0.2146], ["Zr", 0.1255, 0.9222, 0.4898], ["O", 0.4935, 0.9326, 0.6828], ["O", 0.592, 0.6269, 0.0454], ["Zr", 0.4442, 0.131, 0.09], ["N", 0.0749, 0.2828, 0.695], ["O", 0.964, 0.0659, 0.672], ["N", 0.8064, 0.2788, 0.7804], ["O", 0.4519, 0.7084, 0.288], ["O", 0.2337, 0.3818, 0.8894], ["O", 0.3862, 0.8423, 0.0632], ["O", 0.6005, 0.8391, 0.925], ["O", 0.9449, 0.3373, 0.1791], ["Zr", 0.7222, 0.7739, 0.7628], ["Zr", 0.9903, 0.7601, 0.9745], ["Zr", 0.7223, 0.7557, 0.0636], ["O", 0.2191, 0.947, 0.3451], ["O", 0.3292, 0.0505, 0.1918], ["N", 0.4508, 0.2823, 0.1816], ["O", 0.59, 0.048, 0.2023], ["Zr", 0.015, 0.6384, 0.5568], ["N", 0.1553, 0.3032, 0.4286], ["Zr", 0.5936, 0.0138, 0.8156], ["O", 0.4776, 0.9097, 0.367], ["O", 0.7064, 0.7498, 0.2445], ["N", 0.924, 0.5801, 0.3859], ["N", 0.762, 0.9672, 0.7699], ["O", 0.7966, 0.9275, 0.1007], ["Zr", 0.6044, 0.765, 0.3775], ["Ti", 0.7192, 0.0718, 0.1039], ["O", 0.8747, 0.5201, 0.6257], ["Zr", 0.6273, 0.448, 0.088], ["Zr", 0.2541, 0.1396, 0.3499], ["Zr", 0.3265, 0.5991, 0.3699], ["O", 0.2215, 0.7261, 0.2668], ["Zr", 0.0251, 0.19, 0.529], ["Zr", 0.9277, 0.0423, 0.8426], ["N", 0.1847, 0.0955, 0.5199], ["Zr", 0.9791, 0.42, 0.7538], ["O", 0.0885, 0.1452, 0.9208], ["O", 0.7056, 0.2674, 0.0866], ["Zr", 0.4355, 0.3285, 0.8116], ["Zr", 0.5191, 0.5305, 0.6093], ["N", 0.8218, 0.7271, 0.9086], ["N", 0.4168, 0.1435, 0.4492], ["N", 0.1124, 0.5277, 0.6818], ["N", 0.041, 0.9002, 0.8737], ["Zr", 0.3437, 0.862, 0.2401], ["Zr", 0.7812, 0.4974, 0.4539], ["O", 0.196, 0.2897, 0.1439], ["O", 0.8264, 0.7878, 0.6185], ["Ti", 0.195, 0.2152, 0.8169], ["O", 0.5804, 0.4062, 0.7403], ["O", 0.2853, 0.9044, 0.6072], ["Zr", 0.1859, 0.8836, 0.7666], ["Zr", 0.0377, 0.4202, 0.343], ["Zr", 0.3291, 0.3993, 0.0837], ["Ti", 0.8117, 0.2945, 0.9433], ["Zr", 0.2259, 0.5661, 0.8385], ["Zr", 0.9628, 0.4998, 0.0549], ["N", 0.0588, 0.5921, 0.9272], ["N", 0.672, 0.4407, 0.2746], ["N", 0.9564, 0.024, 0.4464], ["O", 0.6312, 0.391, 0.5221], ["Zr", 0.0505, 0.2097, 0.0857], ["O", 0.3994, 0.685, 0.5314], ["N", 0.5266, 0.1724, 0.7347], ["Zr", 0.6645, 0.2606, 0.6528], ["N", 0.396, 0.4499, 0.4798], ["N", 0.5504, 0.6874, 0.7318], ["O", 0.818, 0.1046, 0.2438], ["O", 0.0225, 0.8368, 0.1488], ["Ti", 0.4195, 0.7768, 0.6679], ["O", 0.3567, 0.2023, 0.9372], ["O", 0.9749, 0.3507, 0.9418], ["O", 0.5941, 0.0878, 0.9801], ["O", 0.6337, 0.2235, 0.3525], ["Zr", 0.3604, 0.0852, 0.6215], ["O", 0.0896, 0.521, 0.1922], ["O", 0.3079, 0.2596, 0.6834], ["Zr", 0.445, 0.7219, 0.9562], ["O", 0.6418, 0.6207, 0.4899], ["O", 0.3603, 0.4888, 0.7199], ["O", 0.7801, 0.4586, 0.9941], ["O", 0.4862, 0.4018, 0.9766], ["O", 0.3805, 0.4856, 0.2389], ["N", 0.8915, 0.3294, 0.429]]}, "run_times": ["r²SCAN and HSE06 on the channel's crystal in our DFT code (4 atoms): 11 s on 16 vCPUs (Intel Xeon).", "melt, quench and vibrations of the glass with PET-MAD, 6 runs (104 atoms): 777 to 2,066 s each on 4 vCPUs (AMD EPYC, Intel Xeon).", "r²SCAN relaxation of the glass in our DFT code, 6 runs (104 atoms): 247 to 752 s each on 16 vCPUs (AMD EPYC, Intel Xeon).", "levels of the glass in our DFT code, once with HSE06 and twice with dielectric-dependent PBE0, 6 runs (104 atoms): 214 to 901 s each on 16 vCPUs (AMD EPYC, Intel Xeon).", "melt and quench of the insulator on the channel with PET-MAD, 10 runs (285 atoms): 660 to 2,384 s each on 16 vCPUs (AMD EPYC, Intel Xeon).", "r²SCAN relaxation of the stack in our DFT code, 10 runs (375 atoms): 342 to 733 s each on 16 vCPUs (AMD EPYC, Intel Xeon)."]}